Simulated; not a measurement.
{"formula": "Pd3Au", "space_group": "Pm-3m", "property": "Bader charges", "method": {"name": "r²SCAN, with Bader's analysis of the density", "program": "our DFT code", "known_error": "In our tests on over 100 crystals, our DFT code's and VASP's mean charges of an element differed by 0.01 e in the median, and by about 0.3 e at most, in perchlorates, where our DFT code's match a calculation with all the electrons."}, "notes": ["A Bader charge is not an oxidation state: in a salt it's usually smaller, and in an alloy it also counts how the atoms share the space.", "Our own script averages the atoms' charges, and gives any maximum of the density on a bond between two like atoms of a non-metal or metalloid to those atoms.", "Electrons between the atoms, as in an electride, count as an atom's unless the density has a maximum there.", "The values leave out spin–orbit coupling."], "caution": "The crystal's structure or ground state is in some doubt; see the notes after the results.", "values": {"mean_charges_e": {"Pd": 0.05, "Au": -0.16}, "mean_basin_volumes_Å3": {"Pd": 15.0, "Au": 17.2}}, "structure": {"cell": {"a": 3.964}, "sites": [["Pd", "3c", 0, 0.5, 0.5], ["Au", "1a", 0, 0, 0]], "relaxed_in": "r²SCAN", "starting_structure": "a calculated one from the Materials Project"}, "ground_state": {"method": "r²SCAN", "program": "our DFT code", "energy_above_hull_meV_per_atom": 0, "magnetic_order": "ferromagnetic", "kind_of_order_is_decided_in_this_method": false}, "notes_on_the_results": {"notes": ["The remaining notes are on the crystal's structure and ground state.", "The magnetic order is undecided, since the lowest states are too close to rank with confidence. DFT often gives a metal weak moments that the real one lacks, so this one's may not be real.", "The moments vanish in a run with spin–orbit coupling, so the magnetic order that is given may exist only without it."]}, "run_times": {"this_property": ["Our DFT code, r²SCAN single point with Bader charges (4 atoms, 3,456 k-points, spin-polarised): 24 s on 4 vCPUs (AMD EPYC)."]}}